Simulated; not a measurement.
{"material": "amorphous HfO₂ on AlGaAs₂", "family": "amorphous insulators on silicon, germanium and other cubic channels", "design": {"channel": "AlGaAs2", "host": "Hf", "guest": null, "share": 0.3, "nitrogen": 0}, "what": "one periodic stack of amorphous HfO₂ and AlGaAs₂(001), with two interfaces", "formula": "Al24Ga24Hf42As40O96", "method": "A stack is periodic, with two abrupt interfaces on AlGaAs₂(001), and has no native oxide, interlayer, hydrogen or fixed charge. Both of the channel's faces end in Al and Ga. The insulator has just enough extra anions to take the electrons of the faces' cut bonds. The channel is an unstrained, ordered cell of eight atoms, and not a random alloy. The insulator was melted and quenched between the faces by the learned potential PET-MAD, with every mass set to 25 u, under restraints that keep the channel whole, its back bonds free of anions, the anions apart and the film unpolarised. Then r²SCAN relaxed it for up to about eight steps at one k-point, with the channel's inner planes held, and lined up the two sides by the potentials at their atoms. The insulator's edges are medians over 6 cells of the glass alone, which PET-MAD quenched and r²SCAN relaxed. They are from PBE0 with 1/ε∞ of exact exchange, in one snapshot of PET-MAD's zero-point and 300 K vibrations. The channel's edges are HSE06's at r²SCAN's lattice, with the valence edge raised as spin–orbit coupling raises r²SCAN's. The code is our DFT code, but for the channel's lattice and spin–orbit shift and the glass's ε∞, which are VASP's.", "check_against_measurements": {"summary": "This method failed its check, against internal photoemission from one group on 12 channels and photoemission from seven groups on silicon. Between channels, a change in the insulator's conduction edge over the channel's valence edge was 0.68 eV off (root mean square), where 0.5 was allowed and predicting no change gives 0.70. A change of insulator was 0.69 eV off for electrons, against 0.64, and 0.87 for holes, against 0.92. Without silica, both were about twice as far off as predicting no change. Against internal photoemission, the conduction edges of insulators other than silica lay 0.5 eV too low on silicon, on average, and 0.5 eV too high on germanium. Barriers for holes were 0.7 eV too high on average, and Al₂O₃'s and HfO₂'s on silicon 0.9 to 2.3 eV too high. Nine of the alloy channels weren't compared, SiGe among them. The channel's gap, which the barrier for electrons subtracts, is unchecked, as are the density, the permittivity and the bonds.", "properties": {}}, "caveats": ["The potential feels no long-range field, and it sets where the ions near the interface end up, and so the interface's dipole. Melting eight pairs again in r²SCAN moved their mean barriers by up to 0.7 eV, and the standard errors leave that out.", "A stack has a gap if r²SCAN gives it over 0.3 eV at its one k-point. The others are averaged in, and the mean is unsound if they are the majority.", "By our own rule, a cell is partly crystallised if its cations' strongest Bragg peak is over half a perfect crystal's. Glassy ones have 0.15 to 0.4 of it, and some lie between.", "The hybrid's gaps of these glasses can miss those of real films by about 2 eV either way. Silica's is 9.9 eV against a measured 8.9 (Afanas'ev and Stesmans, 2000)."], "this_stack": {"electron_barrier_ev": 1.065, "hole_barrier_ev": 3.431, "r2scan_gap_at_one_k_point_ev": 2.194}, "mean_of_all_stacks": {"electron_barrier_ev": 1.353, "hole_barrier_ev": 3.142, "percent_with_a_gap": 100.0}, "partly_crystallised": false, "strongest_bragg_peak_of_the_cations": 0.27, "mean_atom_of_the_channel_faces": {"bonds_to_insulator_anions": 1.938, "bonds_to_insulator_cations": 0.062, "bonds_along_the_face": 0.0, "share_with_under_four_bonds": 0.062}, "largest_force_left_ev_angstrom": 0.073, "quench_ps": 13.8, "structure_from_learned_potential": {"lattice_angstrom": [[11.347, 0.0, 0.0], [0.0, 11.347, 0.0], [0.0, 0.0, 31.302]], "sites_fractional": [["Al", 0.0165, 0.0301, 0.4609], ["Ga", 0.2193, 0.2332, 0.4487], ["Al", 0.9819, 0.4913, 0.4492], ["Ga", 0.2721, 0.7656, 0.4473], ["Al", 0.4703, 0.9723, 0.4629], ["Ga", 0.7815, 0.2769, 0.4489], ["Al", 0.5167, 0.5115, 0.4529], ["Ga", 0.7011, 0.7168, 0.4523], ["As", 0.1179, 0.3771, 0.4044], ["As", 0.3734, 0.1189, 0.4126], ["As", 0.1201, 0.8825, 0.4126], ["As", 0.3774, 0.619, 0.4051], ["As", 0.6318, 0.3789, 0.4071], ["As", 0.8862, 0.1266, 0.4072], ["As", 0.6163, 0.8812, 0.4116], ["As", 0.8641, 0.6269, 0.407], ["Al", 0.9997, 0.2495, 0.3601], ["Ga", 0.2487, 0.0006, 0.3639], ["Al", 0.9981, 0.7517, 0.3647], ["Ga", 0.2496, 0.5, 0.3614], ["Al", 0.5, 0.248, 0.3652], ["Ga", 0.7499, 0.9996, 0.365], ["Al", 0.5011, 0.7523, 0.3629], ["Ga", 0.7517, 0.5, 0.3605], ["As", 0.1246, 0.125, 0.3172], ["As", 0.3754, 0.375, 0.3172], ["As", 0.1246, 0.625, 0.3172], ["As", 0.3754, 0.875, 0.3172], ["As", 0.6246, 0.125, 0.3172], ["As", 0.8754, 0.375, 0.3172], ["As", 0.6246, 0.625, 0.3172], ["As", 0.8754, 0.875, 0.3172], ["Al", 0.0, 0.0, 0.2719], ["Ga", 0.25, 0.25, 0.2719], ["Al", 0.0, 0.5, 0.2719], ["Ga", 0.25, 0.75, 0.2719], ["Al", 0.5, 0.0, 0.2719], ["Ga", 0.75, 0.25, 0.2719], ["Al", 0.5, 0.5, 0.2719], ["Ga", 0.75, 0.75, 0.2719], ["As", 0.1246, 0.375, 0.2266], ["As", 0.3754, 0.125, 0.2266], ["As", 0.1246, 0.875, 0.2266], ["As", 0.3754, 0.625, 0.2266], ["As", 0.6246, 0.375, 0.2266], ["As", 0.8754, 0.125, 0.2266], ["As", 0.6246, 0.875, 0.2266], ["As", 0.8754, 0.625, 0.2266], ["Al", 0.0, 0.25, 0.1813], ["Ga", 0.25, 0.0, 0.1813], ["Al", 0.0, 0.75, 0.1813], ["Ga", 0.25, 0.5, 0.1813], ["Al", 0.5, 0.25, 0.1813], ["Ga", 0.75, 0.0, 0.1813], ["Al", 0.5, 0.75, 0.1813], ["Ga", 0.75, 0.5, 0.1813], ["As", 0.1246, 0.125, 0.1359], ["As", 0.3754, 0.375, 0.1359], ["As", 0.1246, 0.625, 0.1359], ["As", 0.3754, 0.875, 0.1359], ["As", 0.6246, 0.125, 0.1359], ["As", 0.8754, 0.375, 0.1359], ["As", 0.6246, 0.625, 0.1359], ["As", 0.8754, 0.875, 0.1359], ["Al", 0.9974, 0.0015, 0.0889], ["Ga", 0.2466, 0.2501, 0.0879], ["Al", 0.005, 0.4968, 0.0902], ["Ga", 0.2539, 0.746, 0.0903], ["Al", 0.498, 0.0015, 0.0908], ["Ga", 0.7489, 0.2475, 0.0913], ["Al", 0.4989, 0.4998, 0.0903], ["Ga", 0.7481, 0.7526, 0.0895], ["As", 0.1239, 0.3733, 0.042], ["As", 0.3733, 0.1185, 0.0415], ["As", 0.1227, 0.8669, 0.046], ["As", 0.3787, 0.621, 0.0447], ["As", 0.6145, 0.3654, 0.044], ["As", 0.8669, 0.1264, 0.0445], ["As", 0.6191, 0.8791, 0.0452], ["As", 0.8806, 0.6276, 0.0461], ["Al", 0.9706, 0.2697, 0.9984], ["Ga", 0.2713, 0.957, 0.0011], ["Al", 0.0339, 0.7168, 0.9979], ["Ga", 0.2389, 0.514, 0.9971], ["Al", 0.5156, 0.2215, 0.9951], ["Ga", 0.7202, 0.0231, 0.9991], ["Al", 0.4876, 0.7613, 0.0001], ["Ga", 0.7836, 0.4625, 0.0147], ["Hf", 0.9245, 0.4232, 0.6994], ["Hf", 0.142, 0.2101, 0.546], ["O", 0.5771, 0.7177, 0.9591], ["Hf", 0.4157, 0.4065, 0.906], ["Hf", 0.8416, 0.5787, 0.6154], ["O", 0.3099, 0.4607, 0.9487], ["O", 0.8551, 0.0243, 0.6963], ["O", 0.8011, 0.9173, 0.8548], ["O", 0.5329, 0.2582, 0.7529], ["Hf", 0.1764, 0.1521, 0.8116], ["O", 0.6979, 0.426, 0.7416], ["O", 0.5662, 0.4032, 0.8173], ["O", 0.6028, 0.1125, 0.9699], ["O", 0.8239, 0.6304, 0.7819], ["O", 0.7576, 0.8584, 0.7769], ["Hf", 0.424, 0.4895, 0.6311], ["Hf", 0.0956, 0.8839, 0.8307], ["O", 0.1321, 0.2233, 0.6209], ["Hf", 0.0219, 0.6528, 0.7791], ["Hf", 0.6998, 0.2431, 0.7263], ["Hf", 0.8614, 0.8397, 0.5389], ["O", 0.5417, 0.3749, 0.6654], ["O", 0.4358, 0.2462, 0.8652], ["O", 0.1181, 0.1314, 0.4827], ["O", 0.0791, 0.2347, 0.7646], ["O", 0.1392, 0.6259, 0.9798], ["O", 0.3692, 0.7919, 0.7858], ["O", 0.3469, 0.1447, 0.7832], ["O", 0.3253, 0.3371, 0.6483], ["O", 0.3973, 0.842, 0.4791], ["Hf", 0.8293, 0.1157, 0.5406], ["O", 0.9614, 0.2394, 0.548], ["O", 0.5494, 0.9824, 0.8134], ["O", 0.1126, 0.4054, 0.5675], ["O", 0.564, 0.4924, 0.9126], ["O", 0.1458, 0.173, 0.8727], ["O", 0.9764, 0.4704, 0.639], ["Hf", 0.0966, 0.0768, 0.9191], ["Hf", 0.3991, 0.9713, 0.7871], ["O", 0.3124, 0.5491, 0.5488], ["Hf", 0.0901, 0.8907, 0.5968], ["O", 0.971, 0.7359, 0.724], ["O", 0.0203, 0.0361, 0.802], ["O", 0.7718, 0.1324, 0.7709], ["Hf", 0.8668, 0.8635, 0.917], ["O", 0.6464, 0.9504, 0.6266], ["O", 0.4595, 0.4079, 0.4871], ["O", 0.3589, 0.1113, 0.6813], ["Hf", 0.6463, 0.5182, 0.6888], ["O", 0.7828, 0.9738, 0.9493], ["O", 0.9246, 0.9938, 0.5037], ["Hf", 0.2743, 0.113, 0.6207], ["O", 0.2325, 0.3123, 0.5009], ["O", 0.9941, 0.8534, 0.6533], ["O", 0.4651, 0.9209, 0.7285], ["O", 0.8215, 0.5801, 0.6861], ["Hf", 0.8306, 0.9296, 0.646], ["O", 0.2713, 0.7459, 0.6998], ["O", 0.7473, 0.1995, 0.4979], ["Hf", 0.3397, 0.8542, 0.9088], ["O", 0.4647, 0.2648, 0.9448], ["O", 0.6706, 0.1333, 0.8675], ["O", 0.7303, 0.9652, 0.5429], ["Hf", 0.2995, 0.7362, 0.6324], ["Hf", 0.4178, 0.3135, 0.8047], ["Hf", 0.9455, 0.4217, 0.5388], ["O", 0.2996, 0.8148, 0.5719], ["O", 0.45, 0.6564, 0.6], ["O", 0.049, 0.5328, 0.4975], ["Hf", 0.5957, 0.6565, 0.9025], ["O", 0.2358, 0.7008, 0.4998], ["Hf", 0.9585, 0.1053, 0.7438], ["O", 0.8839, 0.2593, 0.7177], ["O", 0.7299, 0.7978, 0.6731], ["O", 0.3642, 0.4887, 0.8505], ["O", 0.0152, 0.9443, 0.8886], ["O", 0.4468, 0.5934, 0.776], ["O", 0.2338, 0.3254, 0.8136], ["O", 0.9211, 0.9779, 0.5906], ["Hf", 0.15, 0.397, 0.6346], ["O", 0.0295, 0.1775, 0.9607], ["O", 0.1341, 0.711, 0.6076], ["O", 0.6268, 0.6602, 0.7327], ["Hf", 0.1612, 0.3993, 0.7611], ["Hf", 0.6047, 0.7596, 0.617], ["Hf", 0.506, 0.9984, 0.6696], ["Hf", 0.4227, 0.2681, 0.7003], ["O", 0.2231, 0.778, 0.8631], ["O", 0.9618, 0.7888, 0.9586], ["O", 0.0388, 0.8001, 0.5421], ["O", 0.7907, 0.4287, 0.5771], ["O", 0.756, 0.367, 0.663], ["O", 0.6348, 0.6607, 0.8346], ["Hf", 0.6156, 0.5415, 0.7888], ["Hf", 0.1127, 0.8503, 0.7042], ["O", 0.2598, 0.55, 0.6372], ["O", 0.7686, 0.7208, 0.896], ["O", 0.9506, 0.5879, 0.5655], ["O", 0.3135, 0.2263, 0.57], ["O", 0.507, 0.3924, 0.582], ["O", 0.4433, 0.9841, 0.8957], ["Hf", 0.4362, 0.7301, 0.7277], ["O", 0.6572, 0.5775, 0.6256], ["O", 0.2184, 0.9151, 0.6447], ["O", 0.7931, 0.7543, 0.5951], ["O", 0.168, 0.042, 0.5725], ["Hf", 0.6636, 0.3332, 0.6073], ["Hf", 0.7892, 0.7516, 0.8302], ["Hf", 0.1273, 0.6357, 0.5448], ["O", 0.4725, 0.8146, 0.6582], ["O", 0.5033, 0.0474, 0.5091], ["Hf", 0.3269, 0.6474, 0.8268], ["O", 0.1832, 0.5724, 0.7921], ["O", 0.5781, 0.6331, 0.4778], ["O", 0.3722, 0.8396, 0.9737], ["Hf", 0.791, 0.7439, 0.7293], ["O", 0.4408, 0.0423, 0.6096], ["O", 0.8709, 0.3732, 0.981], ["Hf", 0.5319, 0.1324, 0.9043], ["Hf", 0.7119, 0.0306, 0.8194], ["O", 0.2447, 0.9827, 0.8243], ["O", 0.3302, 0.3688, 0.7406], ["O", 0.0921, 0.0133, 0.7187], ["Hf", 0.3649, 0.3839, 0.536], ["O", 0.5986, 0.1462, 0.6855], ["O", 0.8, 0.7419, 0.4964], ["O", 0.5439, 0.8294, 0.561], ["O", 0.8856, 0.3912, 0.4766], ["O", 0.972, 0.7403, 0.8333], ["Hf", 0.5701, 0.0122, 0.5642], ["O", 0.4702, 0.584, 0.6838], ["O", 0.4349, 0.7196, 0.8814], ["O", 0.6862, 0.1728, 0.5839], ["Hf", 0.3994, 0.727, 0.5346], ["O", 0.1219, 0.8078, 0.7727], ["O", 0.9955, 0.4859, 0.7553], ["O", 0.2271, 0.9799, 0.9421], ["O", 0.1052, 0.3825, 0.6966]]}, "structure_after_r2scan": {"lattice_angstrom": [[11.347, 0.0, 0.0], [0.0, 11.347, 0.0], [0.0, 0.0, 31.302]], "sites_fractional": [["Al", 0.0194, 0.0314, 0.4605], ["Ga", 0.2217, 0.2386, 0.4488], ["Al", 0.9828, 0.4956, 0.4484], ["Ga", 0.2734, 0.7685, 0.4491], ["Al", 0.4731, 0.9763, 0.4631], ["Ga", 0.7827, 0.2801, 0.4498], ["Al", 0.5217, 0.5168, 0.4519], ["Ga", 0.7065, 0.7209, 0.4522], ["As", 0.1191, 0.3797, 0.4045], ["As", 0.374, 0.122, 0.4132], ["As", 0.121, 0.8822, 0.4132], ["As", 0.3771, 0.6229, 0.4063], ["As", 0.6334, 0.3795, 0.4072], ["As", 0.886, 0.1288, 0.4083], ["As", 0.6173, 0.883, 0.4119], ["As", 0.8643, 0.6297, 0.4066], ["Al", 0.0001, 0.2503, 0.3603], ["Ga", 0.2495, 0.0016, 0.364], ["Al", 0.9991, 0.7525, 0.3642], ["Ga", 0.2517, 0.5019, 0.3612], ["Al", 0.5009, 0.2492, 0.3649], ["Ga", 0.7506, 0.0008, 0.3648], ["Al", 0.5019, 0.7538, 0.3631], ["Ga", 0.7525, 0.5005, 0.3602], ["As", 0.1246, 0.125, 0.3172], ["As", 0.3754, 0.375, 0.3172], ["As", 0.1246, 0.625, 0.3172], ["As", 0.3754, 0.875, 0.3172], ["As", 0.6246, 0.125, 0.3172], ["As", 0.8754, 0.375, 0.3172], ["As", 0.6246, 0.625, 0.3172], ["As", 0.8754, 0.875, 0.3172], ["Al", 0.0, 0.0, 0.2719], ["Ga", 0.25, 0.25, 0.2719], ["Al", 0.0, 0.5, 0.2719], ["Ga", 0.25, 0.75, 0.2719], ["Al", 0.5, 0.0, 0.2719], ["Ga", 0.75, 0.25, 0.2719], ["Al", 0.5, 0.5, 0.2719], ["Ga", 0.75, 0.75, 0.2719], ["As", 0.1246, 0.375, 0.2266], ["As", 0.3754, 0.125, 0.2266], ["As", 0.1246, 0.875, 0.2266], ["As", 0.3754, 0.625, 0.2266], ["As", 0.6246, 0.375, 0.2266], ["As", 0.8754, 0.125, 0.2266], ["As", 0.6246, 0.875, 0.2266], ["As", 0.8754, 0.625, 0.2266], ["Al", 0.0, 0.25, 0.1813], ["Ga", 0.25, 0.0, 0.1813], ["Al", 0.0, 0.75, 0.1813], ["Ga", 0.25, 0.5, 0.1813], ["Al", 0.5, 0.25, 0.1813], ["Ga", 0.75, 0.0, 0.1813], ["Al", 0.5, 0.75, 0.1813], ["Ga", 0.75, 0.5, 0.1813], ["As", 0.1246, 0.125, 0.1359], ["As", 0.3754, 0.375, 0.1359], ["As", 0.1246, 0.625, 0.1359], ["As", 0.3754, 0.875, 0.1359], ["As", 0.6246, 0.125, 0.1359], ["As", 0.8754, 0.375, 0.1359], ["As", 0.6246, 0.625, 0.1359], ["As", 0.8754, 0.875, 0.1359], ["Al", 0.9992, 0.0004, 0.0891], ["Ga", 0.2475, 0.2497, 0.0886], ["Al", 0.0054, 0.4965, 0.0898], ["Ga", 0.2549, 0.7459, 0.0907], ["Al", 0.4988, 0.0014, 0.0906], ["Ga", 0.7499, 0.2471, 0.0916], ["Al", 0.5, 0.499, 0.0904], ["Ga", 0.7493, 0.752, 0.0902], ["As", 0.1266, 0.3724, 0.042], ["As", 0.3745, 0.12, 0.0413], ["As", 0.1256, 0.8671, 0.0456], ["As", 0.3806, 0.6216, 0.0448], ["As", 0.617, 0.3657, 0.0442], ["As", 0.8696, 0.1262, 0.045], ["As", 0.6228, 0.8793, 0.0456], ["As", 0.8809, 0.6294, 0.0456], ["Al", 0.9731, 0.2689, 0.9991], ["Ga", 0.2758, 0.9577, 0.0013], ["Al", 0.0366, 0.7161, 0.9985], ["Ga", 0.2423, 0.5138, 0.9975], ["Al", 0.5194, 0.2221, 0.9959], ["Ga", 0.7236, 0.0232, 0.9998], ["Al", 0.4921, 0.7612, 0.0011], ["Ga", 0.7847, 0.4641, 0.0142], ["Hf", 0.9296, 0.4327, 0.701], ["Hf", 0.1477, 0.2049, 0.5442], ["O", 0.5833, 0.7189, 0.9604], ["Hf", 0.4257, 0.4104, 0.9071], ["Hf", 0.8441, 0.5863, 0.6152], ["O", 0.3186, 0.4657, 0.949], ["O", 0.8587, 0.0442, 0.6951], ["O", 0.808, 0.9223, 0.8556], ["O", 0.5434, 0.2682, 0.7538], ["Hf", 0.1871, 0.1592, 0.812], ["O", 0.7066, 0.4309, 0.7417], ["O", 0.5792, 0.4113, 0.8185], ["O", 0.6066, 0.1134, 0.9705], ["O", 0.8279, 0.6339, 0.7831], ["O", 0.769, 0.8634, 0.7772], ["Hf", 0.431, 0.4937, 0.6302], ["Hf", 0.1036, 0.8904, 0.8314], ["O", 0.1321, 0.2416, 0.6161], ["Hf", 0.0306, 0.6576, 0.7806], ["Hf", 0.7093, 0.2466, 0.7261], ["Hf", 0.867, 0.8462, 0.5399], ["O", 0.5455, 0.3788, 0.6649], ["O", 0.4468, 0.252, 0.8653], ["O", 0.1267, 0.128, 0.4827], ["O", 0.0905, 0.2403, 0.7642], ["O", 0.139, 0.6221, 0.9803], ["O", 0.3821, 0.7962, 0.7881], ["O", 0.3584, 0.1515, 0.7842], ["O", 0.3298, 0.3302, 0.6466], ["O", 0.398, 0.8476, 0.4809], ["Hf", 0.8368, 0.1225, 0.5419], ["O", 0.9723, 0.2491, 0.5466], ["O", 0.5605, 0.9877, 0.8131], ["O", 0.1122, 0.4415, 0.5686], ["O", 0.5744, 0.4954, 0.9138], ["O", 0.1564, 0.1802, 0.873], ["O", 0.9775, 0.4792, 0.6397], ["Hf", 0.1061, 0.0831, 0.9192], ["Hf", 0.4082, 0.9767, 0.7881], ["O", 0.3206, 0.5567, 0.5503], ["Hf", 0.1, 0.8956, 0.5989], ["O", 0.978, 0.7366, 0.725], ["O", 0.0296, 0.0438, 0.8029], ["O", 0.7822, 0.1388, 0.7719], ["Hf", 0.8759, 0.8681, 0.9177], ["O", 0.6475, 0.9565, 0.6276], ["O", 0.4608, 0.4123, 0.4852], ["O", 0.3615, 0.1181, 0.6826], ["Hf", 0.6505, 0.522, 0.6893], ["O", 0.789, 0.9749, 0.9503], ["O", 0.9304, 0.0013, 0.505], ["Hf", 0.2885, 0.1492, 0.6216], ["O", 0.2293, 0.3203, 0.5014], ["O", 0.9956, 0.8616, 0.6546], ["O", 0.4654, 0.9278, 0.7292], ["O", 0.8246, 0.5864, 0.6865], ["Hf", 0.8359, 0.9429, 0.6465], ["O", 0.2778, 0.7389, 0.7034], ["O", 0.7523, 0.2069, 0.5002], ["Hf", 0.3481, 0.8577, 0.9096], ["O", 0.4712, 0.2679, 0.9453], ["O", 0.6797, 0.137, 0.8689], ["O", 0.7362, 0.9729, 0.5448], ["Hf", 0.3016, 0.7359, 0.6353], ["Hf", 0.4282, 0.3247, 0.8061], ["Hf", 0.9464, 0.43, 0.5377], ["O", 0.2988, 0.8227, 0.5756], ["O", 0.4543, 0.6627, 0.6014], ["O", 0.0472, 0.5412, 0.4966], ["Hf", 0.6047, 0.6596, 0.9038], ["O", 0.2368, 0.7065, 0.5024], ["Hf", 0.9663, 0.1151, 0.745], ["O", 0.8927, 0.2702, 0.7199], ["O", 0.7383, 0.8095, 0.6747], ["O", 0.3757, 0.4902, 0.8502], ["O", 0.0237, 0.9514, 0.889], ["O", 0.4568, 0.5969, 0.7772], ["O", 0.2421, 0.3328, 0.8135], ["O", 0.929, 0.9882, 0.5917], ["Hf", 0.1484, 0.4108, 0.6338], ["O", 0.0348, 0.1769, 0.9616], ["O", 0.1378, 0.708, 0.6094], ["O", 0.6331, 0.6651, 0.7326], ["Hf", 0.1702, 0.4056, 0.7611], ["Hf", 0.609, 0.7676, 0.6178], ["Hf", 0.5061, 0.0035, 0.6697], ["Hf", 0.4325, 0.2716, 0.7019], ["O", 0.2316, 0.7841, 0.8636], ["O", 0.9716, 0.7948, 0.9591], ["O", 0.0433, 0.8068, 0.5456], ["O", 0.7959, 0.4325, 0.5783], ["O", 0.7593, 0.3682, 0.664], ["O", 0.6417, 0.6674, 0.8358], ["Hf", 0.628, 0.5484, 0.7895], ["Hf", 0.1172, 0.8523, 0.7052], ["O", 0.2678, 0.549, 0.6397], ["O", 0.7769, 0.7258, 0.897], ["O", 0.9439, 0.5991, 0.5639], ["O", 0.3204, 0.2374, 0.5669], ["O", 0.5118, 0.3967, 0.5812], ["O", 0.4532, 0.9872, 0.8966], ["Hf", 0.442, 0.7343, 0.7288], ["O", 0.6607, 0.5825, 0.6263], ["O", 0.2199, 0.8995, 0.6502], ["O", 0.7931, 0.7622, 0.596], ["O", 0.1806, 0.0506, 0.5782], ["Hf", 0.6683, 0.3385, 0.6076], ["Hf", 0.7968, 0.7568, 0.8311], ["Hf", 0.1266, 0.6352, 0.5465], ["O", 0.4784, 0.8182, 0.6604], ["O", 0.5083, 0.0517, 0.5093], ["Hf", 0.3374, 0.6515, 0.8279], ["O", 0.1923, 0.5786, 0.7933], ["O", 0.5877, 0.6337, 0.4781], ["O", 0.3773, 0.8401, 0.9745], ["Hf", 0.7979, 0.7477, 0.7295], ["O", 0.4444, 0.0556, 0.6101], ["O", 0.8737, 0.3727, 0.982], ["Hf", 0.5404, 0.1362, 0.9052], ["Hf", 0.7219, 0.0371, 0.8204], ["O", 0.2527, 0.9887, 0.8245], ["O", 0.3384, 0.3752, 0.7402], ["O", 0.0928, 0.0147, 0.7196], ["Hf", 0.3683, 0.3935, 0.5343], ["O", 0.5986, 0.15, 0.6874], ["O", 0.8054, 0.7562, 0.4957], ["O", 0.5443, 0.8382, 0.5626], ["O", 0.8861, 0.397, 0.4761], ["O", 0.9799, 0.7459, 0.8341], ["Hf", 0.5746, 0.0192, 0.5645], ["O", 0.4753, 0.5856, 0.6842], ["O", 0.4428, 0.7214, 0.883], ["O", 0.6942, 0.1786, 0.5856], ["Hf", 0.3973, 0.7373, 0.5369], ["O", 0.1295, 0.8124, 0.7737], ["O", 0.0032, 0.4914, 0.7568], ["O", 0.2353, 0.9846, 0.942], ["O", 0.1097, 0.3924, 0.6966]]}, "definitions": "The barrier for holes is the channel's valence edge less the insulator's, and that for electrons is the insulator's conduction edge less the channel's. By our own rule, the glass's valence edge passes over one filled level for every 20 anions, which in oxides usually puts it 0.2 to 0.7 eV under the highest, and with nitrogen can put it further. Its conduction edge passes over up to as many empty levels that are spread over fewer than ten atoms.", "run_times": ["r²SCAN and HSE06 on the channel's crystal in our DFT code (8 atoms): 41 s on 16 vCPUs (AMD EPYC).", "melt, quench and vibrations of the glass with PET-MAD, 6 runs (99 atoms): 858 to 1,550 s each on 4 vCPUs (AMD EPYC, Intel Xeon).", "r²SCAN relaxation of the glass in our DFT code, 6 runs (99 atoms): 121 to 575 s each on 16 vCPUs (AMD EPYC, Intel Xeon).", "levels of the glass in our DFT code, once with HSE06 and twice with dielectric-dependent PBE0, 6 runs (99 atoms): 457 to 883 s each on 16 vCPUs (AMD EPYC, Intel Xeon).", "melt and quench of the insulator on the channel with PET-MAD, 10 runs (226 atoms): 554 to 1,288 s each on 16 vCPUs (AMD EPYC, Intel Xeon).", "r²SCAN relaxation of the stack in our DFT code, 10 runs (226 atoms): 260 to 471 s each on 16 vCPUs (AMD EPYC, Intel Xeon)."]}